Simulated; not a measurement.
{"material": "amorphous Ti₆₁Si₂₇P₁₂", "family": "amorphous metals", "design": {"base": "Ti", "second": "P", "second_percent": 12, "third": "Si", "third_percent": 27, "fourth": null, "fourth_percent": 0}, "nominal_atomic_percent": {"P": 12.0, "Si": 27.0, "Ti": 61.0}, "method": "The learned potential PET-MAD-S 1.6 cooled 6 melts of about 100 atoms (starting temperature 2100 to 2500 K) at 23 to 27 K/ps, with its pressure corrected to DFT's, to 45% of their starting temperature, and then to 300 K in a few ps. r²SCAN then relaxed each glass's atoms and volume at 0 K. So fast a quench leaves more disorder than a real glass has, and the composition may really crystallise or unmix. VASP then calculated the cells in r²SCAN at one k-point, without spin. A cell counts as relaxed if no force is over 0.15 eV/Å. For the moduli, our DFT code relaxed the atoms of each cell further, to a tolerance of 0.01 eV/Å, in r²SCAN at one k-point, at VASP's volume and with spin treated as in VASP. In the cells that gave moduli, no atom moved by more than 0.07 Å. Our DFT code then relaxed the atoms again under each of six strains, at ±1%. A cell gives no moduli if an atom then moves by over 0.15 Å. The cells that stay elastic may be stiffer than the others. A standard error from two or three cells can be far too small. One k-point is coarse for a metal, so a finer mesh could move the moduli either way. The moduli are Voigt's averages, an upper bound. Neighbours are counted within the mean of their solid-angle shells (but within 0.4 Å of the sum of their covalent radii for a pair of B or P with B, Si, P or Ge), and their means are over the atoms. The mean bond length averages each kind of bond's median. The formation energy is from the elements' crystals and molecules, whose runs had their own cutoff and k-meshes, with no correction.", "check_against_measurements": {"summary": "Against measurements on amorphous metals, this method's mean error, and its root-mean-square error in a change, were: density 3% high and 9% (31 cases); Young's modulus 9% low and 17% (58 cases, and 2 with no value). Over amorphous materials of all sorts, they were 1% high and 2% for 50 bond lengths, and 1% high and 13% for 53 coordination numbers. No formation energy or thermal conductivity was compared. Magnetisations were compared almost only for alloys rich in Fe, Co and Ni. The spins start parallel, so a dilute alloy can keep a moment here and really be no ferromagnet, as Co₄₅Y₅₅ did, with 0.12 T. Moduli for which DFT relaxed the atoms under strain, as here, weren't compared with measurements. In those that were, a learned potential proposed how the atoms shift, which relaxes them less fully, and so gives stiffer values. So this record's method is probably further below measured moduli, on average, than that comparison shows.", "properties": {"density": {"bar": "missed, with an error in a change of 9%, against a bar of 5.5% and 80% for predicting no change", "least_change_taken_as_resolved": "10%"}, "Young's modulus": {"bar": "unchecked", "least_change_taken_as_resolved": "22%"}}}, "caution": "Some of these results are doubtful; see the notes after them.", "density_g_per_cm3": {"mean": 4.37, "standard_error": 0.006, "cells": 6}, "youngs_modulus_gpa": {"mean": 143.929, "standard_error": 2.975, "cells": 3}, "mean_coordination": {"mean": 11.607, "standard_error": 0.041, "cells": 6}, "mean_bond_length_angstrom": {"mean": 2.796, "standard_error": 0.003, "cells": 6}, "formation_energy_ev_per_atom": {"mean": -0.69, "standard_error": 0.006, "cells": 6}, "reuss_lower_bound_on_youngs_modulus_gpa": 137.361, "neighbours": {"P": {"Si": {"number": 0.278, "median_distance_angstrom": 2.476}, "Ti": {"number": 8.097, "median_distance_angstrom": 2.549}}, "Si": {"P": {"number": 0.123, "median_distance_angstrom": 2.476}, "Si": {"number": 1.531, "median_distance_angstrom": 2.802}, "Ti": {"number": 8.247, "median_distance_angstrom": 2.646}}, "Ti": {"P": {"number": 1.593, "median_distance_angstrom": 2.549}, "Si": {"number": 3.65, "median_distance_angstrom": 2.646}, "Ti": {"number": 7.754, "median_distance_angstrom": 3.043}}}, "notes_on_the_results": {"remarks": ["Cell 2 gave no elastic constants. An atom moved by over 0.15 Å under a strain of 1%, which doesn't count as elastic.", "Cell 4 gave no elastic constants. An atom moved by over 0.15 Å under a strain of 1%, which doesn't count as elastic.", "Cell 6 gave no elastic constants. An atom moved by over 0.15 Å under a strain of 1%, which doesn't count as elastic.", "For Si–Si, over half of the pairs counted lie more than 0.4 Å beyond the sum of their covalent radii, so the figures may take in near contacts as well as bonds."]}, "run_times": ["tight r²SCAN relaxation in our DFT code, 6 runs (100 atoms): 16 to 43 s each on 16 vCPUs (AMD EPYC).", "r²SCAN relaxations in our DFT code at a strain of each sign, 24 runs (100 atoms): 41 to 127 s each on 16 vCPUs (AMD EPYC, Intel Xeon)."]}